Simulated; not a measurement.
{"material": "amorphous SiO₂/largely crystalline HfO₂ with an oxide layer of 75% Al and 25% Ca", "family": "dipole layers between amorphous silica and largely crystalline hafnia", "design": {"dopant": "Ca", "codopant": "Al", "share": 75}, "added_cations_1e14_per_cm2": {"Al": 5.44, "Ca": 1.81}, "method": "Learned potentials made this structure. NEP89 quenched the two films, and PET-MAD relaxed them, and then, with every mass set to 25 u, melted the middle of the stack at 5000 K, held it at 3200 K for 4.5 ps, cooled it to 1400 K in 9 ps and then to 100 K, and relaxed it. r²SCAN at 500 eV (PAW, Γ point, dipole correction) then relaxed it for up to 12 steps, towards 0.12 eV/Å. Atoms tagged 0 stayed where the potentials put them, and those tagged 2 moved as one body. The undoped stacks' and crystalline oxides' values were calculated beforehand in the DFT code, with the same PAW files. A threshold shift is the vacuum step of a blank, which is the same stack with a layer of HfO₂, less this stack's.", "check_against_measurements": "This method missed its check: for six elements, differences between mean shifts were 0.32 V off, where 0.25 was allowed and predicting no change gives 0.44. That supports a large change's direction, and not its size. The other quantities are unchecked. Measured with Al alone, in other stacks: +40 mV for each 10¹⁴/cm² (Suarez-Segovia et al., IEEE Electron Device Letters), and +0.12 V for 0.56 nm of its oxide (Zheng et al., IEEE Transactions on Electron Devices, 2022). No measured shift was compared for Ca.", "limits": "There is no silicon channel, gate metal or fixed charge, and the layer was put at the interface by hand. The potentials have no explicit long-range electrostatics. PET-MAD's energies favour large dipoles more than r²SCAN's do, so it probably exaggerates differences between layers. The slab's free faces can set its gap. The melt's height is fixed by an assumed volume for each oxide, which the added thickness mostly repeats.", "note": "This is one small glass. Its step scatters from glass to glass by 0.6 to 1.2 V, depending on the layer, so only the mean of many is a prediction. A state's shares are as the DFT code divides it among the atoms, and another division would give other shares.", "zero_of_the_shifts": "The blank only adds HfO₂ to HfO₂, which should shift nothing, yet its vacuum step lies 0.26 ± 0.05 V from that of the stack with no layer, for an unknown cause. So the zero of these shifts is unsure by about that much, and those from the blank were mostly more negative than the measured ones. This layer's mean shift is negative from the blank and positive from the stack with no layer, so the calculation doesn't show which way it moves a threshold.", "threshold_shift_of_all_cells_V": {"mean": -0.211, "standard_error": 0.076, "cells": 126, "mean_from_the_stack_with_no_layer": 0.06}, "r2SCAN": {"vacuum_step_hafnia_less_silica_eV": -1.836, "slab_gap_eV": 4.19, "highest_filled_state_shares": {"O": 0.94, "Si": 0.0, "Hf": 0.05, "Ca": 0.0, "Al": 0.01}, "lowest_empty_state_shares": {"O": 0.4, "Si": 0.0, "Hf": 0.6, "Ca": 0.0, "Al": 0.0}, "threshold_shift_V": 0.214, "largest_force_left_eV_per_angstrom": 0.639, "dopants": {"Al": {"effective_coordination_number": 4.04, "oxygen_bond_angstrom": 1.781, "share_of_its_oxygens_on_Si": 0.55, "share_of_its_oxygens_on_Hf": 0.45}, "Ca": {"effective_coordination_number": 4.23, "oxygen_bond_angstrom": 2.391, "share_of_its_oxygens_on_Si": 0.5, "share_of_its_oxygens_on_Hf": 0.6}}, "Si_O_Si_bridges": 41, "oxygens_on_one_Si": 14, "O_O_bonds": 0}, "structure_from_the_learned_potentials": {"cell_angstrom": [10.5, 10.5, 28.0], "elements": "O Si O Si O O O Si Si Si Si O O O O O O O Si O O O O O O O O Si Si O O O Si Si Si Si O O O O O Si O Si Si O O Si O O O Si Si Si O O Si O O O O O O O O O O Si Si O O Si O O O O Hf O Hf O Hf O O O O O O O Hf O O O O Hf O Hf Hf Hf Hf Hf O O O O O O O O Hf Hf O O O O O O O O Hf Hf O O Hf O Hf O O Hf O Hf O Hf O O Hf O Hf O Hf Hf O Hf O O O Ca Al O O O Al Al Ca Al O O O O O Al Al O O", "tags": "1110001101110111100011001101110100101100111100011110000000010000010000011221121111111212211212212211222212111121112221121222222221121121221211221111111111111111111", "positions_angstrom": [[5.342, 8.115, 16.758], [4.106, 1.213, 15.442], [6.594, 2.654, 9.584], [8.991, 2.382, 6.129], [5.299, 9.043, 7.028], [9.316, 6.219, 5.043], [3.368, 2.718, 15.436], [8.681, 0.765, 11.511], [4.609, 7.704, 7.611], [2.244, 1.891, 11.875], [7.01, 4.002, 10.442], [1.523, 10.277, 9.82], [9.418, 9.768, 7.39], [9.917, 10.221, 11.6], [4.536, 4.685, 13.991], [2.056, 6.675, 9.94], [4.181, 5.225, 9.404], [3.86, 3.095, 7.916], [1.38, 1.75, 6.488], [6.755, 5.609, 5.035], [3.384, 2.782, 12.676], [4.435, 7.745, 9.233], [10.026, 8.776, 5.042], [5.055, 3.831, 5.776], [8.496, 3.889, 11.024], [8.705, 1.199, 9.882], [8.08, 2.36, 7.483], [3.704, 6.609, 10.16], [0.856, 5.285, 13.217], [9.902, 5.67, 9.328], [10.437, 7.407, 7.24], [9.208, 1.976, 12.644], [5.292, 5.45, 5.709], [2.692, 6.386, 6.06], [2.581, 0.78, 9.185], [8.342, 5.941, 8.669], [8.142, 3.389, 15.101], [7.121, 5.353, 9.528], [0.071, 2.704, 6.401], [8.96, 0.892, 5.424], [1.747, 4.242, 9.324], [0.553, 9.404, 10.77], [0.597, 5.148, 11.564], [0.908, 5.506, 9.945], [9.948, 10.167, 5.892], [8.339, 5.241, 7.228], [8.464, 3.611, 5.21], [7.536, 1.566, 8.799], [1.433, 8.575, 11.779], [1.218, 6.709, 13.722], [5.857, 4.024, 11.567], [4.161, 2.634, 6.394], [5.199, 0.071, 7.543], [8.218, 5.172, 5.609], [0.951, 0.298, 5.89], [2.693, 2.35, 5.722], [10.4, 7.28, 5.61], [2.547, 5.174, 7.153], [3.906, 0.121, 8.521], [10.262, 8.509, 9.676], [8.208, 7.57, 8.509], [5.4, 6.366, 7.076], [3.919, 6.022, 5.026], [6.625, 0.3, 8.25], [1.715, 1.569, 8.051], [3.152, 1.559, 10.531], [4.995, 1.237, 6.417], [9.597, 8.398, 8.24], [3.162, 4.442, 8.481], [3.12, 7.67, 6.954], [1.366, 6.71, 5.208], [3.344, 3.666, 14.057], [8.188, 3.024, 18.605], [1.807, 9.751, 22.97], [1.808, 6.253, 22.974], [0.921, 2.627, 11.432], [4.251, 4.667, 18.792], [1.805, 2.75, 22.971], [6.635, 6.542, 17.584], [8.197, 6.057, 18.79], [4.149, 0.782, 18.809], [3.053, 6.541, 18.875], [7.536, 0.71, 17.893], [5.637, 4.787, 17.355], [10.351, 7.563, 17.058], [4.212, 4.503, 20.961], [6.735, 5.998, 13.187], [9.461, 4.509, 20.96], [2.957, 8.002, 22.546], [5.348, 9.618, 19.34], [2.768, 0.254, 15.601], [9.465, 8.001, 20.961], [0.126, 4.467, 17.19], [2.954, 1.001, 22.543], [6.732, 1.004, 21.157], [9.598, 8.256, 15.296], [0.371, 9.751, 21.441], [5.622, 6.253, 21.445], [1.529, 6.059, 17.643], [9.43, 7.906, 18.844], [9.458, 1.008, 20.958], [1.487, 4.503, 21.156], [9.498, 9.755, 22.909], [9.496, 2.756, 22.91], [5.414, 6.512, 19.31], [9.5, 6.253, 22.916], [10.124, 9.746, 19.273], [5.126, 1.109, 14.263], [3.451, 8.646, 16.111], [9.437, 4.461, 18.855], [6.736, 4.504, 21.155], [1.87, 4.302, 13.995], [0.215, 2.776, 19.287], [2.42, 7.049, 16.244], [4.208, 1.002, 20.96], [7.059, 6.252, 22.974], [4.249, 9.754, 22.918], [7.639, 8.407, 18.09], [6.74, 9.736, 16.934], [8.203, 1.003, 22.542], [3.239, 9.28, 18.148], [4.249, 6.25, 22.914], [8.208, 8.002, 22.545], [1.492, 8.002, 21.155], [2.954, 4.5, 22.545], [7.055, 2.755, 22.972], [6.739, 8.001, 21.156], [5.618, 2.754, 21.444], [7.058, 9.752, 22.971], [9.264, 1.157, 18.82], [3.345, 8.61, 14.171], [5.62, 9.752, 21.446], [5.024, 2.705, 19.175], [5.011, 0.813, 16.825], [0.369, 2.753, 21.442], [2.594, 4.276, 17.75], [8.206, 4.503, 22.544], [1.483, 1.002, 21.154], [1.203, 2.607, 17.182], [0.371, 6.254, 21.445], [2.521, 1.566, 18.169], [8.098, 5.42, 14.334], [4.214, 8.008, 20.964], [4.245, 2.752, 22.913], [0.644, 9.34, 14.513], [5.425, 1.607, 12.088], [4.147, 8.044, 19.14], [9.234, 6.981, 13.93], [10.336, 1.204, 17.242], [9.948, 4.342, 13.49], [9.953, 3.455, 11.763], [1.34, 0.487, 14.483], [6.734, 2.775, 16.943], [1.83, 8.303, 13.408], [0.246, 6.281, 19.318], [8.074, 9.474, 15.549], [7.209, 0.406, 11.898], [0.494, 1.98, 14.981], [7.802, 6.356, 16.021], [5.26, 5.399, 12.554], [9.504, 2.647, 14.304], [1.972, 0.669, 12.879], [4.188, 6.479, 11.667]]}, "structure_after_r2SCAN": {"cell_angstrom": [10.5, 10.5, 28.0], "elements": "O Si O Si O O O Si Si Si Si O O O O O O O Si O O O O O O O O Si Si O O O Si Si Si Si O O O O O Si O Si Si O O Si O O O Si Si Si O O Si O O O O O O O O O O Si Si O O Si O O O O Hf O Hf O Hf O O O O O O O Hf O O O O Hf O Hf Hf Hf Hf Hf O O O O O O O O Hf Hf O O O O O O O O Hf Hf O O Hf O Hf O O Hf O Hf O Hf O O Hf O Hf O Hf Hf O Hf O O O Ca Al O O O Al Al Ca Al O O O O O Al Al O O", "tags": "1110001101110111100011001101110100101100111100011110000000010000010000011221121111111212211212212211222212111121112221121222222221121121221211221111111111111111111", "positions_angstrom": [[4.782, 8.331, 16.587], [3.846, 1.281, 15.52], [6.528, 2.679, 9.521], [8.991, 2.382, 6.129], [5.299, 9.043, 7.028], [9.316, 6.219, 5.043], [3.431, 2.821, 15.231], [8.615, 0.768, 11.498], [4.609, 7.704, 7.611], [2.207, 1.96, 11.811], [6.972, 4.0, 10.398], [1.467, 10.307, 9.768], [9.418, 9.768, 7.39], [9.849, 10.221, 11.58], [4.502, 4.807, 13.92], [2.035, 6.652, 10.0], [4.168, 5.23, 9.415], [3.86, 3.095, 7.916], [1.38, 1.75, 6.488], [6.755, 5.609, 5.035], [3.352, 2.898, 12.576], [4.406, 7.755, 9.226], [10.026, 8.776, 5.042], [5.055, 3.831, 5.776], [8.475, 3.812, 10.894], [8.617, 1.171, 9.887], [8.08, 2.36, 7.483], [3.693, 6.62, 10.159], [0.658, 5.318, 13.175], [9.9, 5.671, 9.298], [10.437, 7.407, 7.24], [9.158, 1.977, 12.603], [5.292, 5.45, 5.709], [2.692, 6.386, 6.06], [2.577, 0.777, 9.166], [8.342, 5.941, 8.669], [7.849, 3.325, 14.973], [7.1, 5.379, 9.526], [0.071, 2.704, 6.401], [8.96, 0.892, 5.424], [1.744, 4.235, 9.315], [0.51, 9.452, 10.731], [0.496, 5.095, 11.524], [0.889, 5.483, 9.929], [9.948, 10.167, 5.892], [8.339, 5.241, 7.228], [8.464, 3.611, 5.21], [7.491, 1.586, 8.781], [1.432, 8.68, 11.734], [0.787, 6.813, 13.55], [5.867, 4.044, 11.574], [4.161, 2.634, 6.394], [5.199, 0.071, 7.543], [8.218, 5.172, 5.609], [0.951, 0.298, 5.89], [2.693, 2.35, 5.722], [10.4, 7.28, 5.61], [2.547, 5.174, 7.153], [3.906, 0.121, 8.521], [10.245, 8.502, 9.679], [8.208, 7.57, 8.509], [5.4, 6.366, 7.076], [3.919, 6.022, 5.026], [6.625, 0.3, 8.25], [1.715, 1.569, 8.051], [3.131, 1.554, 10.514], [4.995, 1.237, 6.417], [9.597, 8.398, 8.24], [3.162, 4.442, 8.481], [3.12, 7.67, 6.954], [1.366, 6.71, 5.208], [3.28, 3.816, 13.929], [7.352, 3.279, 18.599], [0.895, 10.04, 23.017], [0.896, 6.542, 23.021], [0.857, 2.625, 11.351], [3.401, 4.92, 18.836], [0.893, 3.039, 23.017], [5.842, 6.746, 17.558], [7.34, 6.387, 18.894], [3.436, 1.059, 18.834], [2.2, 6.805, 18.939], [6.896, 0.888, 17.647], [4.716, 5.048, 17.407], [9.772, 8.013, 17.288], [3.3, 4.792, 21.008], [6.792, 6.037, 13.206], [8.549, 4.797, 21.006], [2.046, 8.29, 22.593], [4.488, 9.882, 19.454], [2.496, 0.378, 15.548], [8.553, 8.289, 21.008], [-0.72, 4.793, 17.233], [2.042, 1.29, 22.59], [5.82, 1.292, 21.204], [9.408, 8.644, 15.431], [-0.54, 10.04, 21.488], [4.71, 6.541, 21.492], [0.717, 6.356, 17.694], [8.571, 8.196, 18.893], [8.546, 1.296, 21.005], [0.575, 4.792, 21.203], [8.586, 10.044, 22.956], [8.584, 3.044, 22.957], [4.586, 6.826, 19.289], [8.588, 6.541, 22.963], [9.245, 10.049, 19.338], [5.074, 0.724, 14.635], [2.866, 8.76, 16.08], [8.55, 4.778, 18.876], [5.824, 4.793, 21.202], [1.809, 4.458, 13.908], [-0.618, 3.063, 19.305], [1.594, 7.294, 16.225], [3.296, 1.291, 21.007], [6.147, 6.541, 23.02], [3.337, 10.042, 22.965], [6.984, 8.604, 17.78], [6.242, 10.004, 16.486], [7.291, 1.292, 22.589], [2.563, 9.46, 18.046], [3.337, 6.539, 22.961], [7.296, 8.291, 22.591], [0.58, 8.291, 21.201], [2.042, 4.789, 22.591], [6.144, 3.043, 23.018], [5.827, 8.29, 21.203], [4.706, 3.043, 21.491], [6.146, 10.04, 23.018], [8.41, 1.414, 18.807], [3.052, 8.562, 14.175], [4.708, 10.04, 21.492], [4.161, 2.998, 19.301], [4.445, 1.166, 17.035], [-0.543, 3.042, 21.488], [1.772, 4.526, 17.758], [7.294, 4.792, 22.591], [0.571, 1.291, 21.201], [0.383, 2.872, 17.404], [-0.541, 6.542, 21.492], [1.758, 1.747, 18.15], [7.861, 5.392, 14.607], [3.302, 8.297, 21.01], [3.334, 3.041, 22.96], [0.46, 9.515, 14.452], [5.398, 1.566, 12.284], [3.334, 8.301, 19.194], [9.007, 6.973, 14.68], [9.519, 1.488, 17.242], [9.799, 4.353, 13.48], [9.893, 3.454, 11.716], [1.135, 0.668, 14.417], [6.1, 3.23, 16.766], [1.566, 8.353, 13.373], [-0.624, 6.527, 19.369], [7.792, 9.712, 15.352], [7.159, 0.429, 11.972], [0.219, 2.064, 15.037], [6.936, 5.748, 16.26], [5.326, 5.468, 12.504], [9.269, 2.665, 14.246], [1.931, 0.819, 12.898], [4.233, 6.534, 11.65]]}, "run_times": ["melt and quench of 2 cells with the learned potential PET-MAD, 64 runs (163 atoms): 1,989 to 5,285 s each on 4 vCPUs (AMD EPYC, Intel Xeon).", "r²SCAN relaxation, 127 runs (163 atoms): 100 to 832 s each on 16 vCPUs (AMD EPYC, Intel Xeon).", "HSE06 single point, 4 runs (163 atoms): 403 to 799 s each on 16 vCPUs (AMD EPYC, Intel Xeon)."]}